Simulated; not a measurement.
{"formula": "Ag2Au3Ge", "space_group": "P2_1/m", "property": "relaxed structure and formation energy", "method": {"name": "r²SCAN", "program": "dft", "known_error": "On alloys and other crystals with few anions or none in our tests, it missed measured formation enthalpies by 0.05 eV per atom and volumes by 1.5% on average. Its competing phases and elements may have used any of our builds. Put on one zero, their energies agreed within 0.13 meV per atom in nine of ten, but about one magnetic run in fifty ended in another state."}, "notes": ["The values with spin–orbit coupling rest on a further run, with no atom moved. All the others leave it out.", "The hull is built from a list of measured and predicted phases of these elements, in the same method. Most of those were relaxed by a learned potential and then loosely by DFT, which in a few left the potential's cell as it was.", "In our tests the cohesive energies of 22 transition metals missed by 0.4 eV per atom on average, and a compound carries its elements' errors in proportion.", "The states at the Fermi level are averaged over about 0.1 eV.", "A label such as Ag1 counts that element's sites, in the structure's order.", "The formation energy is relative to fcc Ag, fcc Au and diamond Ge.", "Our list of phases has no other structure of this formula, so none was compared."], "values": {"formation_energy_eV_per_atom": 0.019, "energy_above_hull_meV_per_atom": 78, "cohesive_energy_eV_per_atom": 3.3, "band_gap_eV": 0.0, "states_at_fermi_level_per_eV_per_atom": 0.24, "unenhanced_sommerfeld_coefficient_mJ_per_K2_per_mol_of_atoms": 0.56, "density_g_per_cm3": 13.8, "volume_Å3_per_atom": 17.64, "magnetic_order": "none", "formation_energy_with_spin_orbit_eV_per_atom": 0.023, "band_gap_with_spin_orbit_eV": 0.0, "states_at_fermi_level_with_spin_orbit_per_eV_per_atom": 0.24, "dimensions_of_bonding": 3, "is_polar": false, "nearest_neighbours_Å": {"Au–Ge": 2.63, "Ag–Au": 2.78}, "neighbours": {"Ag1": "8 Au at 2.79 to 3.22 Å, 3 Ag (2 at 2.89 and 1 at 3.02 Å) and 1 Ge at 2.97 Å [anticuboctahedron]", "Ag2": "8 Au at 2.78 to 3.03 Å, 3 Ag (1 at 3.02 and 2 at 3.22 Å) and 2 Ge at 3.07 Å", "Au1": "3 Ge (1 at 2.63 and 2 at 2.95 Å), 5 Ag at 2.83 to 3.22 Å and 5 Au (2 at 2.99 and 3 at 3.07 Å)", "Au2": "3 Ge (2 at 2.66 and 1 at 2.96 Å), 5 Ag at 2.87 to 2.94 Å and 4 Au (2 at 3.05, 1 at 3.07 and 1 at 3.09 Å) [anticuboctahedron]", "Au3": "2 Ge at 2.67 and 3.11 Å, 6 Ag at 2.78 to 2.93 Å and 3 Au (2 at 2.99 and 1 at 3.09 Å)", "Ge": "8 Au at 2.63 to 3.11 Å and 3 Ag (1 at 2.97 and 2 at 3.07 Å)"}, "lowest_mixture_of_other_formulas": [{"formula": "Ag2Au3", "space_group": "P4/m", "share_of_atoms": 0.833, "formation_energy_eV_per_atom": -0.071, "structure_is_from": "OQMD"}, {"formula": "Ge", "share_of_atoms": 0.167}], "energy_above_that_mixture_meV_per_atom": 78}, "structure": {"cell": {"a": 5.777, "b": 4.588, "c": 7.984, "beta": 90.89}, "sites": [["Ag", "2e", 0.1262, 0.25, 0.4406], ["Ag", "2e", 0.8732, 0.25, 0.1065], ["Au", "2e", 0.3616, 0.25, 0.0778], ["Au", "2e", 0.6248, 0.25, 0.4143], ["Au", "2e", 0.8784, 0.25, 0.7585], ["Ge", "2e", 0.4168, 0.25, 0.7513]], "relaxed_in": "r²SCAN", "before_relaxation": {"source": "a calculated one from the Alexandria database", "space_group": "P2_1/m", "cell": {"a": 5.865, "b": 4.682, "c": 7.947, "beta": 91.79}, "sites": [["Ag", "2e", 0.1266, 0.25, 0.4401], ["Ag", "2e", 0.8667, 0.25, 0.1077], ["Au", "2e", 0.359, 0.25, 0.089], ["Au", "2e", 0.6248, 0.25, 0.4209], ["Au", "2e", 0.8885, 0.25, 0.7576], ["Ge", "2e", 0.4206, 0.25, 0.7567]]}}, "notes_on_the_results": {"notes": ["DFT reaches this structure both by itself and after a learned potential has taken the relaxation's first steps. No distortion of lower symmetry was looked for, except any that an order of spins or orbitals brings, so the crystal may be unstable against one.", "No lower state came from starting with parallel spins."]}, "run_times": {"relaxation_and_ground_state": ["The learned potential PET-MAD, first guess at the structure, which DFT may not use (12 atoms): 10 s on 4 vCPUs (AMD EPYC).", "r²SCAN single point, 3 runs (12 atoms): from 14 s (144 k-points, light settings) to 24 s (48 k-points, spin-polarised) on 4 vCPUs, summing to 62 s.", "r²SCAN single point, 3 runs (12 atoms): from 8 s (144 k-points, spin-polarised, light settings) to 14 s (420 k-points) on 16 vCPUs (AMD EPYC), summing to 33 s.", "r²SCAN relaxation, 4 runs (12 atoms): from 10 s (72 k-points, 4 steps) to 26 s (420 k-points, 5 steps) on 16 vCPUs (AMD EPYC), summing to 65 s.", "r²SCAN single point with band energies (12 atoms, 224 k-points, bands at 276 k-points): 11 s on 16 vCPUs (AMD EPYC).", "r²SCAN single point with density of states (12 atoms, 96 k-points, 768-point k-mesh for the density of states): 17 s on 16 vCPUs (AMD EPYC).", "r²SCAN+SOC single point with density of states (12 atoms, 96 k-points, 768-point k-mesh for the density of states): 57 s on 16 vCPUs (AMD EPYC).", "Together these used 54 vCPU-minutes."]}}